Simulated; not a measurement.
{"material": "amorphous SiO₂/largely crystalline HfO₂ with an oxide layer of 75% Ce and 25% Eu", "family": "dipole layers between amorphous silica and largely crystalline hafnia", "design": {"dopant": "Eu", "codopant": "Ce", "share": 75}, "added_cations_1e14_per_cm2": {"Ce": 5.44, "Eu": 1.81}, "method": "Learned potentials made this structure. NEP89 quenched the two films, and PET-MAD relaxed them, and then, with every mass set to 25 u, melted the middle of the stack at 5000 K, held it at 3200 K for 4.5 ps, cooled it to 1400 K in 9 ps and then to 100 K, and relaxed it. r²SCAN in VASP at 420 eV (PAW, Γ point, dipole correction) then relaxed it for up to 12 steps, towards 0.12 eV/Å. Atoms tagged 0 stayed where the potentials put them, and those tagged 2 moved as one body. A threshold shift is the vacuum step of a blank, which is the same stack with a layer of HfO₂, less this stack's. The learned potential is poor for open 4f shells, so it melted Y in place of Eu, and only the DFT relaxation tells the two apart. There Eu is trivalent, with its 4f electrons held in the core, so their levels are left out of the gap. Our DFT code has no PAW file of Eu, Gd or Yb with 4f in the core, so VASP calculated these cells. The undoped ones are our DFT code's.", "check_against_measurements": "This method missed its check: for six elements, differences between mean shifts were 0.32 V off, where 0.25 was allowed and predicting no change gives 0.44. That supports a large change's direction, and not its size. The other quantities are unchecked. No measured shift was compared for Ce. No measured shift was compared for Eu.", "limits": "There is no silicon channel, gate metal or fixed charge, and the layer was put at the interface by hand. The potentials have no explicit long-range electrostatics. PET-MAD's energies favour large dipoles more than r²SCAN's do, so it probably exaggerates differences between layers. The slab's free faces can set its gap. The melt's height is fixed by an assumed volume for each oxide, which the added thickness mostly repeats.", "note": "This is one small glass. Its step scatters from glass to glass by 0.6 to 1.2 V, depending on the layer, so only the mean of many is a prediction. A state's shares are of its weight inside VASP's PAW spheres, and another division would give other shares.", "zero_of_the_shifts": "The blank only adds HfO₂ to HfO₂, which should shift nothing, yet its vacuum step lies 0.26 ± 0.05 V from that of the stack with no layer, for an unknown cause. So the zero of these shifts is unsure by about that much, and those from the blank were mostly more negative than the measured ones.", "threshold_shift_of_all_cells_V": {"mean": -0.483, "standard_error": 0.062, "cells": 123, "mean_from_the_stack_with_no_layer": -0.203}, "r2SCAN": {"vacuum_step_hafnia_less_silica_eV": -0.955, "slab_gap_eV": 1.714, "highest_filled_state_shares": {"O": 0.95, "Si": 0.0, "Hf": 0.05, "Ce": 0.0, "Eu": 0.0}, "lowest_empty_state_shares": {"O": 0.02, "Si": 0.0, "Hf": 0.0, "Ce": 0.98, "Eu": 0.0}, "threshold_shift_V": -0.668, "largest_force_left_eV_per_angstrom": 0.104, "dopants": {"Ce": {"effective_coordination_number": 5.21, "oxygen_bond_angstrom": 2.249, "share_of_its_oxygens_on_Si": 0.29, "share_of_its_oxygens_on_Hf": 0.46}, "Eu": {"effective_coordination_number": 5.35, "oxygen_bond_angstrom": 2.307, "share_of_its_oxygens_on_Si": 0.27, "share_of_its_oxygens_on_Hf": 0.45}}, "Si_O_Si_bridges": 43, "oxygens_on_one_Si": 10, "O_O_bonds": 0}, "structure_from_the_learned_potentials": {"cell_angstrom": [10.5, 10.5, 29.0], "elements": "O Si O Si O O O Si Si Si Si O O O O O O O Si O O O O O O O O Si Si O O O Si Si Si Si O O O O O Si O Si Si O O Si O O O Si Si Si O O Si O O O O O O O O O O Si Si O O Si O O O O Hf O Hf O Hf O O O O O O O Hf O O O O Hf O Hf Hf Hf Hf Hf O O O O O O O O Hf Hf O O O O O O O O Hf Hf O O Hf O Hf O O Hf O Hf O Hf O O Hf O Hf O Hf Hf O Hf O O Ce Eu O O O O O Eu Ce Ce Ce O Ce O O Ce O O O O O O O", "tags": "11100011011101111000110011011101001011001111000111100000000100000100000112211211111112122112122122112222121111211122211212222222211211212212112211111111111111111111111", "positions_angstrom": [[5.284, 4.635, 18.292], [4.094, 1.074, 11.724], [6.756, 2.546, 9.749], [8.991, 2.382, 6.143], [5.299, 9.043, 7.042], [9.316, 6.219, 5.057], [4.216, 9.988, 11.417], [9.48, 1.573, 10.862], [4.609, 7.704, 7.625], [1.714, 5.36, 12.762], [6.848, 2.662, 11.373], [1.774, 10.128, 9.804], [9.418, 9.768, 7.405], [10.305, 2.902, 10.439], [6.919, 5.631, 9.431], [3.916, 4.79, 15.849], [4.27, 5.101, 9.457], [3.86, 3.095, 7.93], [1.38, 1.75, 6.502], [6.755, 5.609, 5.05], [2.216, 4.02, 13.527], [4.874, 7.562, 9.231], [10.026, 8.776, 5.056], [5.055, 3.831, 5.791], [6.926, 4.194, 11.863], [8.801, 0.93, 9.54], [8.08, 2.36, 7.497], [5.443, 6.146, 9.866], [0.35, 4.41, 10.147], [0.065, 8.093, 18.406], [10.437, 7.407, 7.255], [8.248, 1.969, 11.859], [5.292, 5.45, 5.723], [2.692, 6.386, 6.074], [2.639, 0.837, 9.214], [8.342, 5.941, 8.683], [5.524, 6.368, 11.492], [9.646, 5.308, 9.45], [0.071, 2.704, 6.416], [8.96, 0.892, 5.439], [3.224, 1.726, 10.476], [5.1, 5.69, 15.255], [0.662, 5.118, 11.556], [0.61, 9.555, 10.754], [9.948, 10.167, 5.906], [8.339, 5.241, 7.242], [8.464, 3.611, 5.224], [7.542, 1.527, 8.748], [5.551, 4.964, 13.863], [1.112, 8.646, 11.963], [5.578, 1.822, 11.974], [4.161, 2.634, 6.408], [5.199, 0.071, 7.557], [8.218, 5.172, 5.623], [0.951, 0.298, 5.904], [2.693, 2.35, 5.737], [10.4, 7.28, 5.624], [2.547, 5.174, 7.167], [3.906, 0.121, 8.536], [10.192, 8.689, 9.716], [8.208, 7.57, 8.524], [5.4, 6.366, 7.09], [3.919, 6.022, 5.04], [6.625, 0.3, 8.265], [1.715, 1.569, 8.066], [1.764, 4.273, 9.342], [4.995, 1.237, 6.431], [9.597, 8.398, 8.254], [3.162, 4.442, 8.495], [3.12, 7.67, 6.968], [1.366, 6.71, 5.222], [6.439, 5.541, 12.636], [9.262, 8.35, 15.351], [1.732, 9.749, 23.956], [1.733, 6.251, 23.96], [3.485, 1.236, 13.216], [4.055, 4.631, 19.84], [1.73, 2.749, 23.956], [6.539, 9.648, 18.452], [5.179, 7.937, 18.254], [4.054, 0.879, 19.858], [1.412, 10.03, 16.635], [6.329, 2.393, 15.946], [7.85, 0.061, 14.871], [2.607, 8.199, 18.201], [4.137, 4.502, 21.947], [1.37, 2.902, 16.266], [9.387, 4.507, 21.945], [2.883, 8.0, 23.532], [5.337, 9.685, 20.256], [0.022, 9.83, 20.298], [9.39, 7.999, 21.947], [2.769, 6.308, 19.926], [2.88, 1.0, 23.529], [6.658, 1.002, 22.143], [1.248, 6.377, 18.547], [0.297, 9.749, 22.427], [5.548, 6.251, 22.431], [3.921, 7.994, 19.838], [9.108, 7.985, 19.811], [9.384, 1.006, 21.944], [1.412, 4.502, 22.142], [9.423, 9.753, 23.895], [9.421, 2.754, 23.896], [7.988, 6.253, 19.967], [9.425, 6.251, 23.902], [0.963, 6.053, 14.063], [10.49, 6.265, 20.292], [1.365, 9.843, 18.698], [1.996, 4.664, 15.474], [6.662, 4.502, 22.141], [0.056, 2.738, 20.214], [7.998, 2.68, 19.83], [2.548, 4.052, 18.728], [4.133, 1.001, 21.946], [6.984, 6.251, 23.959], [4.174, 9.752, 23.904], [5.285, 0.835, 18.302], [9.126, 4.51, 19.761], [8.129, 1.002, 23.528], [2.812, 9.716, 20.162], [4.174, 6.249, 23.9], [8.133, 8.0, 23.53], [1.417, 8.001, 22.14], [2.88, 4.499, 23.53], [6.981, 2.753, 23.957], [6.664, 8.0, 22.142], [5.544, 2.752, 22.43], [6.983, 9.75, 23.957], [9.086, 0.958, 19.783], [3.905, 0.423, 15.805], [5.545, 9.75, 22.431], [10.407, 0.971, 18.213], [7.981, 9.726, 20.011], [0.294, 2.752, 22.427], [7.793, 7.995, 18.107], [8.131, 4.502, 23.53], [1.408, 1.0, 22.14], [1.096, 2.798, 18.345], [0.296, 6.252, 22.431], [4.943, 2.748, 20.244], [6.606, 6.243, 18.397], [4.139, 8.007, 21.949], [4.171, 2.751, 23.899], [9.474, 10.37, 16.198], [0.566, 8.232, 14.023], [2.606, 8.972, 14.332], [1.604, 6.211, 16.624], [7.843, 4.576, 18.105], [0.191, 0.107, 14.406], [5.686, 9.342, 13.668], [3.744, 8.719, 16.315], [3.888, 8.257, 12.644], [2.092, 0.892, 14.887], [5.816, 0.814, 14.72], [0.026, 4.612, 18.304], [7.105, 8.12, 14.918], [7.902, 0.674, 17.916], [2.877, 6.4, 12.309], [6.556, 2.761, 18.02], [5.331, 6.302, 20.268], [7.443, 6.639, 13.245], [6.351, 6.127, 16.23], [10.379, 0.369, 11.427], [4.588, 7.203, 14.828], [2.412, 1.267, 18.78], [6.016, 9.403, 16.362]]}, "structure_after_r2SCAN": {"cell_angstrom": [10.5, 10.5, 29.0], "elements": "O Si O Si O O O Si Si Si Si O O O O O O O Si O O O O O O O O Si Si O O O Si Si Si Si O O O O O Si O Si Si O O Si O O O Si Si Si O O Si O O O O O O O O O O Si Si O O Si O O O O Hf O Hf O Hf O O O O O O O Hf O O O O Hf O Hf Hf Hf Hf Hf O O O O O O O O Hf Hf O O O O O O O O Hf Hf O O Hf O Hf O O Hf O Hf O Hf O O Hf O Hf O Hf Hf O Hf O O Ce Eu O O O O O Eu Ce Ce Ce O Ce O O Ce O O O O O O O", "tags": "11100011011101111000110011011101001011001111000111100000000100000100000112211211111112122112122122112222121111211122211212222222211211212212112211111111111111111111111", "positions_angstrom": [[5.041, 4.79, 18.209], [4.08, 1.114, 11.693], [6.768, 2.569, 9.751], [8.991, 2.382, 6.143], [5.299, 9.043, 7.042], [9.316, 6.219, 5.057], [4.185, 10.031, 11.377], [9.467, 1.564, 10.854], [4.609, 7.704, 7.625], [1.636, 5.346, 12.749], [6.845, 2.69, 11.376], [1.77, 10.143, 9.811], [9.418, 9.768, 7.405], [10.314, 2.865, 10.403], [6.914, 5.642, 9.436], [3.7, 4.892, 15.806], [4.264, 5.106, 9.456], [3.86, 3.095, 7.93], [1.38, 1.75, 6.502], [6.755, 5.609, 5.05], [2.067, 4.012, 13.585], [4.864, 7.566, 9.229], [10.026, 8.776, 5.056], [5.055, 3.831, 5.791], [6.876, 4.209, 11.913], [8.776, 0.912, 9.546], [8.08, 2.36, 7.497], [5.435, 6.154, 9.863], [0.338, 4.381, 10.116], [-0.197, 8.239, 18.327], [10.437, 7.407, 7.255], [8.25, 2.003, 11.855], [5.292, 5.45, 5.723], [2.692, 6.386, 6.074], [2.639, 0.844, 9.209], [8.342, 5.941, 8.683], [5.477, 6.382, 11.482], [9.638, 5.288, 9.436], [0.071, 2.704, 6.416], [8.96, 0.892, 5.439], [3.214, 1.769, 10.449], [4.893, 5.776, 15.199], [0.617, 5.082, 11.532], [0.61, 9.55, 10.747], [9.948, 10.167, 5.906], [8.339, 5.241, 7.242], [8.464, 3.611, 5.224], [7.533, 1.532, 8.747], [5.396, 5.024, 13.844], [1.119, 8.653, 11.97], [5.57, 1.839, 11.953], [4.161, 2.634, 6.408], [5.199, 0.071, 7.557], [8.218, 5.172, 5.623], [0.951, 0.298, 5.904], [2.693, 2.35, 5.737], [10.4, 7.28, 5.624], [2.547, 5.174, 7.167], [3.906, 0.121, 8.536], [10.213, 8.664, 9.712], [8.208, 7.57, 8.524], [5.4, 6.366, 7.09], [3.919, 6.022, 5.04], [6.625, 0.3, 8.265], [1.715, 1.569, 8.066], [1.757, 4.263, 9.328], [4.995, 1.237, 6.431], [9.597, 8.398, 8.254], [3.162, 4.442, 8.495], [3.12, 7.67, 6.968], [1.366, 6.71, 5.222], [6.35, 5.567, 12.649], [9.045, 8.555, 15.327], [1.438, 9.898, 23.831], [1.439, 6.4, 23.836], [3.448, 1.295, 13.17], [3.793, 4.774, 19.731], [1.436, 2.898, 23.832], [6.3, 9.794, 18.379], [4.933, 8.086, 18.172], [3.791, 1.018, 19.749], [1.074, 10.14, 16.51], [6.13, 2.546, 15.872], [7.627, 0.206, 14.75], [2.324, 8.345, 18.131], [3.843, 4.65, 21.822], [1.106, 3.007, 16.203], [9.092, 4.656, 21.821], [2.588, 8.149, 23.407], [5.064, 9.827, 20.154], [-0.241, 9.989, 20.182], [9.096, 8.148, 21.822], [2.513, 6.442, 19.791], [2.585, 1.148, 23.404], [6.363, 1.151, 22.019], [0.982, 6.542, 18.454], [0.002, 9.898, 22.302], [5.253, 6.4, 22.306], [3.654, 8.141, 19.739], [8.839, 8.126, 19.709], [9.089, 1.155, 21.819], [1.118, 4.65, 22.017], [9.129, 9.902, 23.77], [9.127, 2.902, 23.772], [7.731, 6.394, 19.892], [9.13, 6.4, 23.778], [0.824, 6.074, 13.996], [10.225, 6.409, 20.173], [1.097, 9.993, 18.605], [1.777, 4.772, 15.475], [6.367, 4.651, 22.016], [-0.209, 2.887, 20.108], [7.756, 2.825, 19.716], [2.315, 4.159, 18.615], [3.839, 1.15, 21.822], [6.69, 6.4, 23.835], [3.88, 9.901, 23.78], [5.041, 0.955, 18.213], [8.877, 4.66, 19.65], [7.834, 1.15, 23.404], [2.548, 9.864, 20.045], [3.88, 6.397, 23.775], [7.839, 8.149, 23.406], [1.122, 8.149, 22.016], [2.585, 4.648, 23.406], [6.686, 2.902, 23.833], [6.37, 8.148, 22.018], [5.249, 2.901, 22.306], [6.688, 9.898, 23.832], [8.83, 1.097, 19.682], [3.657, 0.594, 15.783], [5.25, 9.899, 22.307], [10.156, 1.126, 18.116], [7.724, 9.874, 19.917], [-0.0, 2.9, 22.303], [7.526, 8.125, 18.04], [7.837, 4.65, 23.405], [1.114, 1.149, 22.015], [0.844, 2.93, 18.272], [0.002, 6.401, 22.306], [4.67, 2.889, 20.119], [6.354, 6.381, 18.344], [3.845, 8.155, 21.825], [3.876, 2.899, 23.774], [9.253, 10.629, 16.071], [0.426, 8.288, 14.1], [2.46, 9.11, 14.276], [1.382, 6.392, 16.524], [7.594, 4.738, 18.028], [0.01, 0.338, 14.286], [5.482, 9.371, 13.657], [3.547, 8.833, 16.269], [3.714, 8.316, 12.606], [1.895, 1.093, 14.795], [5.587, 0.919, 14.681], [-0.21, 4.753, 18.201], [6.92, 8.206, 14.882], [7.665, 0.804, 17.829], [2.825, 6.356, 12.313], [6.296, 2.904, 17.952], [5.056, 6.451, 20.166], [7.344, 6.663, 13.285], [6.128, 6.261, 16.176], [10.348, 0.343, 11.418], [4.37, 7.272, 14.75], [2.155, 1.398, 18.669], [5.826, 9.56, 16.29]]}, "run_times": ["melt and quench of 2 cells with the learned potential PET-MAD, 64 runs (167 atoms): 2,068 to 5,262 s each on 4 vCPUs (AMD EPYC, Intel Xeon).", "r²SCAN relaxation in VASP, 128 runs (167 atoms): 1,281 to 13,931 s each on 16 vCPUs (AMD EPYC, Intel Xeon).", "HSE06 single point in VASP, 4 runs (167 atoms): 1,666 to 3,541 s each on 16 vCPUs (AMD EPYC, Intel Xeon)."]}